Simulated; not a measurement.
{"formula": "FeIrO5", "space_group": "P-1", "property": "orbital make-up of the electronic states", "method": {"name": "r²SCAN+U (U = 2.5 eV on Fe), with Löwdin's projections of the states", "program": "our DFT code", "known_error": "In our tests on eleven compounds of Cr to Ni, VASP's U, which acts on other orbitals than our DFT code's, gave the d states 1 to 9 points more of the valence edge, in one made the lowest empty state another band's, and moved the d states' centre up by up to 0.4 eV and the anion's p down by up to 0.6 in the five where those were compared, while another choice of orbitals often changes a share by 10 to 60% of itself."}, "notes": ["Our DFT code projects the states on free atoms' orbitals, made orthogonal by Löwdin's method, and our own script averages over energy, so counts and shares are approximate.", "A shell's centre is the mean energy of the middle 80% of its filled states, over all its element's atoms, and its marks are the means around their 10% and 90% points. Its count includes its share of the bonds, so a formally empty shell has one too.", "What a shell has below the lowest energy that is counted, as in the 2s bands of N, O and F, is left out, so its count can be short.", "Energies are from the Fermi level, and states are counted down to −12 eV. A shell may have gaps between its marks, so its centre is a mean and needn't be a level. Weight in a distant band can pull a mark far out, and the centre too.", "The U lowers the filled states of the shell that it acts on and raises the empty ones, so these figures depend on its size.", "Densities of states are of both spins, and are converged to about 5%, except beside narrow peaks and in dips. Those at the Fermi level are averaged over about 0.1 eV, so beside a steep edge they take in its tail.", "The rest of the states lies in shells that aren't named, such as most elements' outer s, or in no orbital, as between the atoms. Most metals' empty p shells aren't projected on, so their neighbours' counts and shares take in part of that weight.", "These states are calculated without spin–orbit coupling, which would split Ir 5d.", "The remaining notes are on the crystal's structure and ground state.", "The magnetic orders were compared without spin–orbit coupling, which is strong on Ir, and can change which is lowest.", "r²SCAN+U can choose the wrong magnetic order, or give one to a crystal that really has none."], "caution": "The crystal's structure or ground state is in some doubt; see the notes after the results.", "values": {"filled_shells": {"Fe 3d": {"electrons_per_atom": 5.6, "centre_eV": -5.92, "lower_mark_eV": -7.9, "upper_mark_eV": -2.0}, "Ir 5d": {"electrons_per_atom": 5.9, "centre_eV": -5.58, "lower_mark_eV": -8.0, "upper_mark_eV": -1.1}, "O 2p": {"electrons_per_atom": 4.8, "centre_eV": -3.49, "lower_mark_eV": -7.3, "upper_mark_eV": -1.1}}, "states_at_the_fermi_level_per_eV_per_atom": 0.34, "mean_states_per_eV_per_atom_in_ranges_from_the_fermi_level": {"−1.5 to 0 eV": 0.6, "−0.3 to 0 eV": 0.32, "0 to 0.3 eV": 0.26, "0 to 1.5 eV": 0.38}, "shares_at_the_fermi_level_percent": {"O 2p": 57, "Ir 5d": 31, "Fe 3d": 9, "the rest": 3}, "states_at_the_fermi_level_per_eV_per_atom_of_its_element": {"Fe 3d": 0.21, "Ir 5d": 0.75, "O 2p": 0.27}}, "structure": {"cell": {"a": 5.017, "b": 5.163, "c": 6.961, "alpha": 108.87, "beta": 96.81, "gamma": 106.89}, "sites": [["Fe", "2i", 0.4787, 0.263, 0.776], ["Ir", "1a", 0, 0, 0], ["Ir", "1g", 0, 0.5, 0.5], ["O", "2i", 0.1533, 0.8574, 0.7546], ["O", "2i", 0.1539, 0.3061, 0.6312], ["O", "2i", 0.2227, 0.875, 0.1462], ["O", "2i", 0.3264, 0.3284, 0.0389], ["O", "2i", 0.3467, 0.661, 0.4403]], "relaxed_in": "r²SCAN+U (U = 2.5 eV on Fe)", "starting_structure": "a calculated one from the Alexandria database"}, "ground_state": {"method": "r²SCAN+U", "program": "our DFT code", "energy_above_hull_meV_per_atom": 175, "magnetic_order": "ferrimagnetic"}, "notes_on_the_results": {"notes": ["Within 1.5 eV of the Fermi level the density of states, per eV and atom and averaged over about 0.1 eV, is highest (1.12) at −1.30 eV. Within 1.5 eV of the Fermi level it is lowest (0.029) at the upper end of that range.", "The remaining notes are on the crystal's structure and ground state.", "The crystal's relaxation moved far from the starting structure.", "The crystal's relaxation began in space group C2/c with 14 atoms in the primitive cell, and didn't keep that symmetry.", "The electrons with a U may settle in several states, and this is the lowest that a search found in this cell.", "The crystal comes out as a metal with its U, which suits insulators: a U favours moments, and an order of charges or orbitals that would open a gap can be missed."]}, "run_times": {"this_property": ["Our DFT code, r²SCAN+U single point with density of states (14 atoms, 384 k-points, 1,960-point k-mesh for the density of states, spin-polarised): 2.8 min on 16 vCPUs (AMD EPYC)."]}}